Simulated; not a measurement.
{"material": "amorphous Al₆₁Ti₁₇Zr₁₅Si₇ oxide", "family": "amorphous high-κ oxides", "design": {"base": "Al", "second": "Ti", "second_percent": 17, "third": "Si", "third_percent": 7, "fourth": "Zr", "fourth_percent": 15, "nitrogen": 0}, "nominal_atomic_percent": {"Al": 22.63, "O": 62.89, "Si": 2.6, "Ti": 6.31, "Zr": 5.57}, "method": "One cell of this glass, which learned potentials quenched from the melt and DFT then relaxed. One cell's values scatter about the glass's. Springs kept the hot anions from pairing. So fast a quench leaves more disorder than a real glass has, and the composition may really crystallise or unmix. VASP then calculated the cells in r²SCAN+rVV10 at one k-point, without spin. A cell counts as relaxed if no force is over 0.15 eV/Å. A learned potential proposes how the ions follow a strain or a field, and directions in which it slides are pinned. That can leave one cell's modulus a fifth too high. The moduli are Voigt's averages, an upper bound. Neighbours are counted within 1.32 times the cation's usual distance to its three nearest anions, and their means are over the cations. The mean bond length averages each kind of bond's median. The formation energy is from the elements' crystals and molecules, whose runs had their own cutoff and k-meshes, with no correction. The electrons' responses are plain r²SCAN's. The spectrum is of independent electrons on a finer mesh, with the empty bands raised by HSE06's shift. Tauc's line is fitted where α is 30,000 to 200,000 per cm, and no gap is given where it ends well below the cells' lowest transitions. The index is at 633 nm, from ε∞ in a finite field, with that spectrum's dispersion.", "check_against_measurements": {"summary": "Against measurements on dense films and bulk glasses of oxides and oxynitrides, this method's mean error, and its root-mean-square error in a change, were: density 1% low and 5% (45 cases); Young's modulus 18% low and 21% (29 cases); index 1% high and 3% (34 cases); dielectric constant κ 3% low and 37% (76 cases); Tauc gap 13% low and 23% (31 cases, and 1 with no value). Over amorphous materials of all sorts, they were 1% high and 2% for 50 bond lengths, and 1% high and 13% for 53 coordination numbers. No formation energy or thermal conductivity was compared.", "properties": {"density": {"bar": "met", "least_change_taken_as_resolved": "12%"}, "Young's modulus": {"bar": "missed, with an error in a change of 21% (23% among films), against a bar of 11% and 64% for predicting no change", "least_change_taken_as_resolved": "26%"}, "refractive index": {"bar": "missed, with an error in a change of 4.1% among films, against a bar of 3.5% and 19% for predicting no change", "least_change_taken_as_resolved": "7%"}, "dielectric constant κ": {"bar": "missed, with an error in a change of 37% (45% among films), against a bar of 15% and 90% for predicting no change", "least_change_taken_as_resolved": "57%"}, "Tauc gap": {"bar": "missed, with an error in a change of 23%, against a bar of 9% and 39% for predicting no change", "least_change_taken_as_resolved": "26%"}, "mean bond length": {"bar": "missed, with an error in a change of 2.7% among films, against a bar of 2% and 22% for predicting no change", "least_change_taken_as_resolved": "4%"}, "mean coordination number": {"bar": "missed, with an error in a change of 13% (15% among films), against a bar of 10% and 69% for predicting no change", "least_change_taken_as_resolved": "17%"}}}, "atoms_in_the_cell": {"Al": 22, "O": 61, "Si": 2, "Ti": 6, "Zr": 6}, "density_g_per_cm3": 3.906, "youngs_modulus_gpa": 180.536, "mean_coordination": 5.389, "mean_bond_length_angstrom": 1.916, "formation_energy_ev_per_atom": -3.308, "static_dielectric_constant": 12.538, "refractive_index": 1.928, "tauc_gap_ev": 4.54, "bulk_modulus_gpa": 135.57, "shear_modulus_gpa": 70.629, "electronic_dielectric_constant": 3.608, "hse06_gap_between_levels_at_gamma_ev": 4.676, "failures": [], "structure_from_the_learned_potential": {"cubic_cell_side_angstrom": 10.149, "positions_angstrom": {"Al": [[9.681, 8.113, 9.168], [8.124, 9.919, 2.805], [0.094, 4.412, 3.603], [5.629, 4.956, 7.878], [3.966, 7.579, 0.22], [7.624, 3.485, 9.875], [0.518, 0.813, 7.965], [1.871, 6.087, 0.037], [3.191, 5.649, 7.471], [5.059, 6.743, 5.07], [2.503, 8.433, 8.077], [8.236, 0.536, 6.26], [0.269, 4.167, 8.579], [3.522, 1.1, 4.529], [2.71, 8.263, 4.942], [4.108, 5.466, 2.344], [4.489, 3.96, 4.922], [3.517, 0.578, 7.028], [8.585, 2.343, 1.851], [0.85, 1.264, 4.955], [9.602, 5.357, 1.031], [7.939, 0.293, 9.589]], "O": [[7.074, 5.957, 7.467], [3.064, 6.464, 1.301], [9.767, 3.732, 1.98], [1.067, 8.702, 1.916], [1.471, 5.161, 7.602], [4.759, 6.302, 6.877], [4.721, 1.541, 0.695], [0.382, 2.892, 4.597], [7.977, 7.751, 9.226], [1.869, 0.697, 3.595], [1.125, 5.121, 4.92], [0.248, 6.761, 0.052], [7.484, 1.019, 7.873], [2.289, 1.847, 5.887], [4.916, 1.366, 6.096], [3.195, 4.207, 6.19], [1.107, 7.827, 4.412], [7.643, 2.401, 5.879], [1.938, 1.558, 0.711], [8.828, 6.805, 5.589], [5.678, 6.21, 2.034], [4.037, 5.519, 4.139], [8.084, 6.152, 1.502], [7.241, 1.406, 2.637], [4.107, 7.966, 3.853], [9.661, 9.958, 9.098], [0.383, 6.061, 2.554], [6.618, 8.676, 3.121], [3.897, 2.667, 3.875], [0.645, 7.863, 7.854], [4.046, 4.509, 8.679], [6.493, 3.508, 8.582], [1.544, 4.374, 10.037], [7.922, 8.913, 6.771], [8.082, 10.043, 4.621], [0.83, 2.586, 8.016], [9.044, 4.497, 9.652], [7.996, 9.474, 1.041], [5.964, 3.9, 3.681], [4.891, 8.697, 1.37], [5.905, 8.203, 5.705], [9.997, 0.679, 6.291], [8.991, 8.243, 3.228], [6.242, 9.643, 9.409], [3.064, 9.075, 9.928], [2.575, 7.311, 6.427], [2.895, 6.851, 8.945], [1.997, 10.11, 7.787], [7.088, 3.657, 1.435], [5.749, 4.017, 6.272], [4.671, 0.385, 3.284], [9.654, 0.923, 2.375], [8.529, 4.67, 3.975], [9.537, 4.547, 6.895], [4.331, 9.162, 7.817], [3.972, 1.555, 8.533], [4.075, 3.898, 1.493], [3.186, 9.792, 5.485], [6.677, 6.216, 4.511], [8.308, 1.91, 0.107], [5.488, 7.071, 9.577]], "Si": [[5.041, 8.999, 2.968], [0.326, 7.676, 2.961]], "Ti": [[7.672, 8.184, 4.99], [1.459, 3.626, 6.148], [1.195, 0.431, 1.885], [4.502, 0.088, 9.639], [6.264, 2.227, 7.024], [7.038, 5.178, 2.842]], "Zr": [[5.438, 2.327, 2.439], [0.5, 6.548, 6.265], [7.801, 4.787, 5.887], [6.28, 7.994, 7.772], [6.911, 7.725, 0.851], [3.26, 3.008, 10.003]]}}, "structure_relaxed_by_dft": {"cubic_cell_side_angstrom": 10.151, "positions_angstrom": {"Al": [[9.689, 8.107, 9.181], [8.13, 9.922, 2.797], [0.097, 4.41, 3.602], [5.627, 4.959, 7.888], [3.97, 7.578, 0.222], [7.621, 3.485, 9.88], [0.513, 0.813, 7.973], [1.873, 6.089, 0.044], [3.19, 5.655, 7.478], [5.059, 6.742, 5.074], [2.503, 8.439, 8.083], [8.233, 0.555, 6.251], [0.264, 4.161, 8.579], [3.521, 1.098, 4.52], [2.709, 8.27, 4.942], [4.104, 5.47, 2.345], [4.5, 3.95, 4.926], [3.501, 0.587, 7.026], [8.589, 2.339, 1.857], [0.843, 1.254, 4.949], [9.613, 5.347, 1.03], [7.943, 0.296, 9.59]], "O": [[7.075, 5.966, 7.476], [3.064, 6.47, 1.306], [9.759, 3.73, 1.985], [1.073, 8.705, 1.913], [1.469, 5.159, 7.597], [4.757, 6.298, 6.881], [4.745, 1.564, 0.664], [0.406, 2.888, 4.578], [7.984, 7.748, 9.229], [1.865, 0.688, 3.593], [1.124, 5.12, 4.923], [0.249, 6.76, 0.06], [7.509, 1.045, 7.876], [2.282, 1.841, 5.886], [4.901, 1.391, 6.093], [3.194, 4.209, 6.192], [1.11, 7.823, 4.412], [7.63, 2.384, 5.861], [1.94, 1.556, 0.71], [8.83, 6.814, 5.598], [5.68, 6.199, 2.033], [4.052, 5.513, 4.142], [8.1, 6.143, 1.522], [7.241, 1.403, 2.636], [4.107, 7.968, 3.855], [9.664, 9.953, 9.108], [0.4, 6.059, 2.552], [6.623, 8.68, 3.132], [3.893, 2.669, 3.878], [0.646, 7.86, 7.862], [4.044, 4.51, 8.682], [6.499, 3.512, 8.577], [1.528, 4.381, 10.044], [7.909, 8.937, 6.769], [8.11, 10.043, 4.615], [0.841, 2.576, 8.039], [9.042, 4.495, 9.652], [7.987, 9.469, 1.036], [5.98, 3.885, 3.696], [4.905, 8.689, 1.365], [5.906, 8.201, 5.706], [9.999, 0.689, 6.296], [8.994, 8.236, 3.22], [6.248, 9.667, 9.385], [3.068, 9.081, 9.933], [2.578, 7.315, 6.426], [2.893, 6.853, 8.949], [1.985, 10.107, 7.778], [7.077, 3.662, 1.434], [5.75, 4.019, 6.277], [4.654, 0.385, 3.263], [9.656, 0.921, 2.384], [8.545, 4.688, 3.995], [9.534, 4.505, 6.9], [4.315, 9.171, 7.816], [3.948, 1.561, 8.531], [4.056, 3.899, 1.507], [3.188, 9.798, 5.482], [6.673, 6.213, 4.508], [8.305, 1.912, 0.114], [5.491, 7.071, 9.58]], "Si": [[5.043, 9.0, 2.963], [0.333, 7.674, 2.956]], "Ti": [[7.674, 8.191, 4.99], [1.464, 3.626, 6.137], [1.19, 0.433, 1.885], [4.508, 0.097, 9.637], [6.266, 2.233, 7.027], [7.045, 5.18, 2.851]], "Zr": [[5.435, 2.333, 2.436], [0.509, 6.564, 6.26], [7.806, 4.795, 5.895], [6.279, 7.993, 7.777], [6.923, 7.706, 0.86], [3.253, 3.006, 10.0]]}}, "run_times": ["melt and quench on the learned potential PET-MAD-S 1.6 (with VASP's single points, to correct its pressure), 6 runs (97 to 100 atoms): 2,887 to 11,517 s each on 4 vCPUs (AMD EPYC, Intel Xeon).", "r²SCAN+rVV10 relaxation in VASP, 6 runs (97 to 100 atoms): 304 to 870 s each on 16 vCPUs (AMD EPYC, Intel Xeon).", "r²SCAN response to a field in VASP, 4 runs (97 to 100 atoms): 552 to 1,126 s each on 16 vCPUs (AMD EPYC, Intel Xeon).", "r²SCAN+rVV10 force constants in VASP, 4 runs (97 to 100 atoms): 530 to 852 s each on 16 vCPUs (AMD EPYC).", "r²SCAN+rVV10 elastic constants in VASP, 6 runs (97 to 100 atoms): 561 to 1,998 s each on 16 vCPUs (AMD EPYC, Intel Xeon).", "HSE06 levels in VASP, 4 runs (97 to 100 atoms): 110 to 210 s each on 16 vCPUs (AMD EPYC, Intel Xeon).", "r²SCAN optical spectrum in VASP, 4 runs (97 to 100 atoms): 545 to 1,011 s each on 16 vCPUs (AMD EPYC, Intel Xeon)."]}